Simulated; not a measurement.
{"formula": "ScRuIrSi2", "space_group": "I-4m2", "property": "band gap", "method": {"name": "HSE06, without phonons or spin–orbit coupling", "program": "dft", "known_error": "In our tests HSE06 closed several narrow gaps, of up to 0.3 eV, and an optical one of 0.75 eV. A zero can also be false where the real crystal has a lower symmetry."}, "structure": {"cell": {"a": 4.061, "c": 9.474}, "sites": [["Sc", "2a", 0, 0, 0], ["Ru", "2c", 0, 0.5, 0.25], ["Ir", "2d", 0, 0.5, 0.75], ["Si", "4e", 0, 0, 0.3755]], "relaxed_in": "r²SCAN", "starting_structure": "a calculated one from the Alexandria database"}, "values": {"band_gap_eV": 0.0, "band_gap_with_spin_orbit_eV": null}, "ground_state": {"method": "r²SCAN", "program": "dft", "energy_above_hull_meV_per_atom": 12, "band_gap_eV": 0.0, "band_gap_with_spin_orbit_eV": 0.0, "magnetic_order": "none"}, "notes_on_the_results": {"notes": ["HSE06 with spin–orbit coupling wasn't run, since so plain a metal would have no gap with it either."]}, "run_times": {"this_property": ["HSE06 single point with band energies (5 atoms, 243 k-points, bands at 8 k-points): 13 s on 16 vCPUs (AMD EPYC)."]}}